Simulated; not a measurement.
{"formula": "K2CuAuCl6", "space_group": "I4/mmm", "property": "effective masses", "method": {"name": "r²SCAN+rVV10 without spin–orbit coupling or phonons, as the bare bands' conductivity masses, averaged over each edge's carriers at 300 K", "program": "The DFT code and BoltzTraP2 26.3.1", "known_error": "Our tests don't cover masses that fail their checks, or that are from a gap under 0.1 eV."}, "notes": ["Values are capped at 50 mₑ. A heavier mass is only rough, and the interpolation's noise can make it far too light.", "The remaining notes are on the crystal's structure and ground state.", "r²SCAN binds monovalent Cu in halides too weakly against divalent Cu and the metal, by 0.3 to 0.5 eV for each Cu atom in our tests against measurement. So it makes the real CuCl, CuBr and CuI unstable, and halides with less Cu too stable.", "r²SCAN+rVV10 puts Cu's and Ag's filled d levels too high, so such a compound's gap is typically 1 to 2 eV too narrow, and can close."], "caution": "Some of these results are doubtful; see the notes after them.", "values": {"electron_mass_mₑ": null, "hole_mass_mₑ": null}, "structure": {"cell": {"a": 6.93, "c": 10.383}, "sites": [["K", "4d", 0, 0.5, 0.25], ["Cu", "2a", 0, 0, 0], ["Au", "2b", 0, 0, 0.5], ["Cl", "4e", 0, 0, 0.2121], ["Cl", "8h", 0.2593, 0.2593, 0]], "relaxed_in": "r²SCAN+rVV10", "starting_structure": "a calculated one from the Open Quantum Materials Database"}, "ground_state": {"method": "r²SCAN+rVV10", "program": "dft", "energy_above_hull_meV_per_atom": 20, "magnetic_order": "none"}, "notes_on_the_results": {"notes": ["Carrier masses, by BoltzTraP2 on the DFT code's bands in r²SCAN+rVV10 without spin–orbit coupling, whose gap is 0.10 eV. They are averaged over the carriers in all of a band edge's valleys at 300 K, with one relaxation time. Below, k is in the reciprocal axes of the conventional cell. The figures in these notes are only a guide, and aren't given as values.", "Electrons, whose edge lies at a point near k = (0.5, 0, 0): 0.14 mₑ in the ab plane and 79 along c, with a harmonic mean of 0.22. Their density-of-states mass, with all bands and valleys, is 1.63 mₑ. At the edge's own wavevector, the next band lies 3.82 eV higher. Among the states within 0.1 eV of the edge, that vertical distance falls to about 3.43 eV.", "Holes, whose edge lies at a point near k = (0.29, 0, 0.04): 0.30 mₑ in the ab plane and 0.58 along c, with a harmonic mean of 0.36. Their density-of-states mass, with all bands and valleys, is 1.15 mₑ. At the edge's own wavevector, the next band lies 1.35 eV lower. Among the states within 0.1 eV of the edge, that vertical distance falls to about 0.95 eV.", "With a gap under 0.1 eV the masses are unsure, since a slight error in the levels could close it, or change a light mass greatly."]}, "run_times": {"this_property": ["r²SCAN+rVV10 single point with band energies, 2 runs (10 atoms, 5×5×5 k-mesh): 15 s (bands at 27 k-points) and 20 s (bands at 2 k-points) on 4 vCPUs (Intel Xeon).", "r²SCAN+rVV10 single point with band energies, 5 runs (10 atoms, 5×5×5 k-mesh): from 8 s (bands at 255 k-points) to 22 s (bands at 320 k-points) on 16 vCPUs, summing to 70 s.", "BoltzTraP2, band interpolation and Boltzmann transport (10 atoms, 2 bands, 645 irreducible k-points): 9 s on 4 vCPUs (AMD EPYC).", "Together these used 22 vCPU-minutes."]}}